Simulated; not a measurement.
{"material": "amorphous Hf₅₉Al₄₁ oxide", "family": "amorphous high-κ oxides", "design": {"base": "Hf", "second": "Al", "second_percent": 41, "third": null, "third_percent": 0, "fourth": null, "fourth_percent": 0, "nitrogen": 0}, "nominal_atomic_percent": {"Al": 14.67, "Hf": 21.11, "O": 64.22}, "method": "One cell of this glass, which learned potentials quenched from the melt and DFT then relaxed. One cell's values scatter about the glass's. Springs kept the hot anions from pairing. So fast a quench leaves more disorder than a real glass has, and the composition may really crystallise or unmix. VASP then calculated the cells in r²SCAN+rVV10 at one k-point, without spin. A cell counts as relaxed if no force is over 0.15 eV/Å. A learned potential proposes how the ions follow a strain or a field, and directions in which it slides are pinned. That can leave one cell's modulus a fifth too high. The moduli are Voigt's averages, an upper bound. Neighbours are counted within 1.32 times the cation's usual distance to its three nearest anions, and their means are over the cations. The mean bond length averages each kind of bond's median. The formation energy is from the elements' crystals and molecules, whose runs had their own cutoff and k-meshes, with no correction. The electrons' responses are plain r²SCAN's. The spectrum is of independent electrons on a finer mesh, with the empty bands raised by HSE06's shift. Tauc's line is fitted where α is 30,000 to 200,000 per cm, and no gap is given where it ends well below the cells' lowest transitions. The index is at 633 nm, from ε∞ in a finite field, with that spectrum's dispersion.", "check_against_measurements": {"summary": "Against measurements on dense films and bulk glasses of oxides and oxynitrides, this method's mean error, and its root-mean-square error in a change, were: density 1% low and 5% (45 cases); Young's modulus 18% low and 21% (29 cases); index 1% high and 3% (34 cases); dielectric constant κ 3% low and 37% (76 cases); Tauc gap 13% low and 23% (31 cases, and 1 with no value). Over amorphous materials of all sorts, they were 1% high and 2% for 50 bond lengths, and 1% high and 13% for 53 coordination numbers. No formation energy or thermal conductivity was compared.", "properties": {"density": {"bar": "met", "least_change_taken_as_resolved": "12%"}, "Young's modulus": {"bar": "missed, with an error in a change of 21% (23% among films), against a bar of 11% and 64% for predicting no change", "least_change_taken_as_resolved": "26%"}, "refractive index": {"bar": "missed, with an error in a change of 4.1% among films, against a bar of 3.5% and 19% for predicting no change", "least_change_taken_as_resolved": "7%"}, "dielectric constant κ": {"bar": "missed, with an error in a change of 37% (45% among films), against a bar of 15% and 90% for predicting no change", "least_change_taken_as_resolved": "57%"}, "Tauc gap": {"bar": "missed, with an error in a change of 23%, against a bar of 9% and 39% for predicting no change", "least_change_taken_as_resolved": "26%"}, "mean bond length": {"bar": "missed, with an error in a change of 2.7% among films, against a bar of 2% and 22% for predicting no change", "least_change_taken_as_resolved": "4%"}, "mean coordination number": {"bar": "missed, with an error in a change of 13% (15% among films), against a bar of 10% and 69% for predicting no change", "least_change_taken_as_resolved": "17%"}}}, "atoms_in_the_cell": {"Al": 14, "Hf": 21, "O": 63}, "density_g_per_cm3": 7.318, "youngs_modulus_gpa": 155.409, "mean_coordination": 5.571, "mean_bond_length_angstrom": 2.005, "formation_energy_ev_per_atom": -3.536, "bulk_modulus_gpa": 135.957, "shear_modulus_gpa": 59.34, "failures": [], "structure_from_the_learned_potential": {"cubic_cell_side_angstrom": 10.535, "positions_angstrom": {"Al": [[2.819, 8.536, 0.688], [6.217, 4.187, 3.729], [6.295, 7.342, 7.972], [0.384, 3.631, 10.032], [2.737, 5.908, 9.642], [8.568, 4.927, 7.98], [3.025, 0.87, 1.788], [0.978, 3.371, 2.644], [6.455, 3.002, 6.685], [0.641, 0.41, 1.197], [8.667, 4.405, 1.457], [2.486, 2.686, 5.49], [1.623, 8.316, 4.546], [10.258, 6.353, 9.983]], "Hf": [[9.442, 7.174, 6.583], [5.565, 2.214, 1.515], [8.299, 1.193, 2.911], [7.805, 2.628, 9.779], [4.144, 5.214, 6.511], [5.384, 0.703, 4.348], [0.653, 6.343, 2.116], [0.214, 0.973, 5.043], [4.876, 8.127, 4.948], [3.785, 2.606, 9.218], [8.995, 4.548, 4.636], [8.554, 8.519, 3.896], [5.663, 5.263, 0.16], [1.836, 7.878, 7.761], [7.762, 10.42, 7.203], [0.301, 0.835, 8.384], [3.793, 5.807, 2.76], [3.196, 10.533, 6.642], [6.117, 8.729, 1.911], [5.646, 10.155, 9.721], [9.1, 9.288, 0.105]], "O": [[4.724, 9.51, 3.29], [8.889, 6.645, 4.693], [1.514, 1.8, 1.791], [2.097, 9.908, 1.591], [1.612, 1.61, 6.68], [7.553, 4.668, 0.04], [6.452, 2.318, 3.469], [8.392, 8.848, 6.049], [6.291, 9.125, 8.028], [9.495, 5.943, 1.123], [7.055, 0.959, 8.99], [7.794, 2.556, 1.318], [9.142, 9.909, 8.65], [2.549, 7.085, 1.639], [5.069, 9.903, 5.827], [9.709, 4.765, 9.26], [5.197, 4.217, 2.098], [4.861, 5.22, 4.418], [2.22, 4.67, 2.416], [4.162, 0.727, 8.369], [0.536, 10.452, 10.114], [7.771, 4.704, 2.982], [7.198, 10.319, 3.794], [0.014, 4.811, 3.418], [4.85, 3.549, 7.408], [1.219, 5.378, 10.373], [7.899, 6.568, 7.894], [3.776, 4.591, 10.124], [5.466, 6.861, 6.472], [9.583, 0.888, 6.687], [9.284, 2.414, 4.158], [3.925, 1.444, 0.363], [1.768, 10.079, 4.912], [1.329, 2.469, 4.2], [2.653, 4.356, 5.679], [4.162, 1.531, 2.879], [0.762, 7.684, 5.975], [6.706, 1.351, 6.19], [5.456, 6.46, 9.191], [7.004, 4.064, 5.383], [9.744, 2.257, 9.39], [3.895, 1.628, 5.488], [1.642, 9.871, 7.852], [7.056, 8.847, 10.411], [3.139, 7.294, 4.175], [6.552, 7.814, 3.827], [10.295, 3.497, 1.219], [10.508, 7.918, 0.344], [5.286, 6.748, 1.572], [2.816, 5.972, 7.855], [9.542, 5.028, 6.531], [7.524, 3.554, 7.973], [1.769, 2.683, 9.296], [5.696, 3.02, 10.135], [9.43, 0.344, 1.395], [6.315, 0.337, 1.237], [10.528, 7.132, 8.36], [8.22, 8.55, 1.96], [3.269, 8.456, 6.48], [9.694, 10.322, 3.876], [0.36, 7.863, 3.348], [4.465, 9.138, 0.481], [2.601, 7.709, 9.671]]}}, "structure_relaxed_by_dft": {"cubic_cell_side_angstrom": 10.522, "positions_angstrom": {"Al": [[2.814, 8.534, 0.69], [6.208, 4.19, 3.726], [6.289, 7.319, 7.952], [0.394, 3.621, 10.017], [2.749, 5.903, 9.638], [8.564, 4.907, 7.979], [3.018, 0.871, 1.796], [0.973, 3.372, 2.64], [6.452, 3.004, 6.684], [0.634, 0.419, 1.191], [8.651, 4.396, 1.453], [2.467, 2.692, 5.501], [1.607, 8.298, 4.527], [10.247, 6.339, 9.968]], "Hf": [[9.437, 7.149, 6.575], [5.551, 2.219, 1.516], [8.276, 1.185, 2.9], [7.806, 2.605, 9.776], [4.148, 5.212, 6.502], [5.374, 0.709, 4.353], [0.65, 6.333, 2.09], [0.208, 0.974, 5.022], [4.854, 8.126, 4.936], [3.791, 2.604, 9.21], [8.981, 4.546, 4.625], [8.542, 8.502, 3.895], [5.668, 5.254, 0.155], [1.843, 7.856, 7.747], [7.737, 10.402, 7.182], [0.273, 0.797, 8.36], [3.789, 5.799, 2.745], [3.191, 10.522, 6.642], [6.114, 8.724, 1.909], [5.641, 10.14, 9.699], [9.099, 9.268, 0.114]], "O": [[4.706, 9.495, 3.293], [8.876, 6.629, 4.684], [1.509, 1.804, 1.789], [2.087, 9.903, 1.588], [1.588, 1.598, 6.668], [7.554, 4.649, 0.014], [6.441, 2.322, 3.473], [8.384, 8.825, 6.041], [6.279, 9.098, 8.015], [9.461, 5.94, 1.11], [7.045, 0.948, 8.97], [7.782, 2.566, 1.326], [9.121, 9.901, 8.634], [2.558, 7.087, 1.646], [5.069, 9.893, 5.828], [9.725, 4.752, 9.235], [5.201, 4.22, 2.09], [4.847, 5.206, 4.413], [2.221, 4.661, 2.407], [4.161, 0.716, 8.366], [0.525, 10.417, 10.103], [7.756, 4.706, 2.977], [7.174, 10.307, 3.8], [0.005, 4.81, 3.397], [4.851, 3.548, 7.404], [1.227, 5.387, 10.375], [7.89, 6.547, 7.893], [3.781, 4.585, 10.134], [5.469, 6.85, 6.449], [9.552, 0.87, 6.661], [9.275, 2.417, 4.14], [3.916, 1.458, 0.377], [1.756, 10.056, 4.909], [1.328, 2.475, 4.195], [2.637, 4.361, 5.689], [4.154, 1.534, 2.885], [0.765, 7.673, 5.969], [6.689, 1.355, 6.181], [5.436, 6.449, 9.168], [6.992, 4.066, 5.379], [9.746, 2.239, 9.381], [3.877, 1.634, 5.496], [1.647, 9.852, 7.859], [7.051, 8.841, 10.4], [3.121, 7.272, 4.18], [6.549, 7.807, 3.814], [10.28, 3.499, 1.213], [10.515, 7.9, 0.359], [5.29, 6.746, 1.56], [2.825, 5.964, 7.852], [9.531, 5.009, 6.524], [7.53, 3.527, 7.969], [1.787, 2.712, 9.283], [5.696, 3.01, 10.117], [9.406, 0.362, 1.37], [6.329, 0.35, 1.252], [10.512, 7.13, 8.357], [8.219, 8.566, 1.953], [3.279, 8.446, 6.474], [9.67, 10.318, 3.848], [0.343, 7.851, 3.339], [4.457, 9.151, 0.491], [2.608, 7.703, 9.663]]}}, "run_times": ["melt and quench on the learned potential PET-MAD-S 1.6 (with VASP's single points, to correct its pressure), 4 runs (98 atoms): 2,858 to 3,148 s each on 4 vCPUs (Intel Xeon).", "r²SCAN+rVV10 relaxation in VASP, 6 runs (98 to 103 atoms): 214 to 661 s each on 16 vCPUs (AMD EPYC, Intel Xeon).", "r²SCAN response to a field in VASP, 4 runs (98 to 103 atoms): 679 to 1,653 s each on 16 vCPUs (AMD EPYC).", "r²SCAN+rVV10 force constants in VASP, 4 runs (98 to 103 atoms): 515 to 835 s each on 16 vCPUs (AMD EPYC, Intel Xeon).", "r²SCAN+rVV10 elastic constants in VASP, 6 runs (98 to 103 atoms): 695 to 1,142 s each on 16 vCPUs (AMD EPYC, Intel Xeon).", "HSE06 levels in VASP, 4 runs (98 to 103 atoms): 125 to 181 s each on 16 vCPUs (AMD EPYC, Intel Xeon).", "r²SCAN optical spectrum in VASP, 4 runs (98 to 103 atoms): 430 to 606 s each on 16 vCPUs (AMD EPYC).", "melt and quench on the learned potential PET-MAD-S 1.6, 2 runs (103 atoms): 4,311 to 4,903 s each on 4 vCPUs (Intel Xeon)."]}